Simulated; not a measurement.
{"formula": "LiCa3OsO6", "space_group": "R-3c", "property": "the elastic constants, and the bulk, shear and Young's moduli, in HSE06", "method": {"name": "small strains in HSE06, starting from the crystal as relaxed in HSE06", "program": "dft", "run_in": "HSE06", "as_run": ["The DFT code strained the relaxed crystal in HSE06. Its stresses aren't corrected for its coarse k-mesh, since we make no such correction for a magnetic insulator."], "in_general": "The crystal is relaxed in HSE06, with D3 dispersion if its ground state is in HSE06+D3 or has layers, chains or molecules, and strained slightly along each independent direction, in its magnetic order. Each cell's atoms are relaxed on a coarse k-mesh, and r²SCAN's change of stress on a fine one corrects for that, except in magnetic, correlated or nearly gapless insulators. The moduli are Hill's means at 0 K. The DFT code relaxes the crystal and each strained cell's atoms, and gives the stresses. Our own scripts combine them and fit the constants."}, "notes": ["The DFT code strained the relaxed crystal in HSE06. Its stresses aren't corrected for its coarse k-mesh, since we make no such correction for a magnetic insulator."], "structure": {"cell": {"a": 9.264, "c": 10.736}, "sites": [["Li", "6a", 0, 0, 0.25], ["Ca", "18e", 0.352, 0, 0.25], ["Os", "6b", 0, 0, 0], ["O", "36f", 0.0293, 0.1839, 0.3943]], "relaxed_in": "HSE06", "starting_structure": "a measured one from the Crystallography Open Database"}, "values": {"bulk_modulus_in_HSE06_in_GPa": 109, "shear_modulus_in_HSE06_in_GPa": 61, "Young's_modulus_in_HSE06_in_GPa": 153}, "notes_on_the_results": {"notes": ["Elastic constants in GPa (atoms relaxed under strains of about 1%, x along a and y in the plane of a and b): C₁₁ = 184, C₁₂ = 87.1, C₁₃ = 55.5, C₃₃ = 221, C₄₄ = 64.8, C₁₄ = 1.7.", "A polycrystal, by Hill's mean: bulk modulus 109 GPa, shear modulus 60.6 GPa, Young's modulus 153 GPa, Poisson's ratio 0.27."]}, "run_times": {"this_calculation": ["HSE06 relaxation in a fixed cell for the elastic constants, 5 runs (22 atoms, 3×3×3 k-mesh, spin-polarised): from 50 s (2 steps) to 2.3 min (4 steps) on 16 vCPUs, summing to 7.6 min."]}}